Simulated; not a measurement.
{"formula": "InHf5S8", "space_group": "C2/m", "property": "optical response and colour of a metal", "method": {"name": "r²SCAN", "program": "dft", "known_error": "In our tests on 21 metals, its reflectance near 633 nm missed the measured one by 4 percentage points in the median, but by 19 to 28 in copper, TiN and AuAl₂, and in an earlier test by 38 in VN."}, "notes": ["The spectrum is that of independent particles, without local fields or spin–orbit coupling. The free electrons' damping isn't calculated, but taken as 0.1 eV. The transitions between bands are smeared by 0.1 eV, and their lifetimes, which would smooth peaks and dips, are left out.", "A reflectance is a flat surface's at normal incidence, and the colour is that of its mirror reflection in daylight. They and ε are means over polarisations. The film is free-standing and has that mean ε, and the sunlight is AM1.5G. The sphere is far smaller than the wavelength, and a value for a range is a mean over photon energy. The dip is the lowest clear local minimum from 390 to 750 nm, and its place is only rough.", "The lowest plasmon is taken as the first energy at which ε₁ rises through zero with an ε₂ under 2, or under 5 if that zero is sharp. The strongest peak of energy loss can lie far higher. Over 8 eV ε₁ often grazes zero, so the plasmon can be many eV wide, and another zero could have counted. Its energy hasn't been tested against measurement."], "structure": {"cell": {"a": 18.459, "b": 3.556, "c": 9.414, "beta": 104.28}, "sites": [["In", "2a", 0, 0, 0], ["Hf", "2d", 0, 0.5, 0.5], ["Hf", "4i", 0.1679, 0, 0.4931], ["Hf", "4i", 0.2063, 0, 0.8493], ["S", "4i", 0.0766, 0, 0.6638], ["S", "4i", 0.2581, 0, 0.3256], ["S", "4i", 0.3391, 0, 0.0024], ["S", "4i", 0.4105, 0, 0.6677]], "relaxed_in": "r²SCAN", "starting_structure": "a guess, made by putting other elements into another crystal's structure, and relaxing or resizing it with learned potentials"}, "values": {"unscreened_plasma_energy_of_free_electrons_eV": 2.3, "least_unscreened_plasma_energy_over_polarisations_eV": 1.34, "polarisation_of_plasmon_and_onset": "in the direction in which the crystal conducts best", "lowest_plasmon_eV": 20.07, "interband_onset_eV": null, "reflectance_percent": {"450 nm": 24, "550 nm": 21, "633 nm": 27, "650 nm": 30}, "permittivity_at_633_nm": {"ε1": 1.7, "ε2": 4.1}, "dip_in_reflectance": {"wavelength_nm": 510, "reflectance_percent": 21}, "interband_ε2": {"0.5 eV": 33, "0.75 eV": 22, "1 eV": 17, "1.25 eV": 14, "1.5 eV": 11, "2 eV": 4.0, "3 eV": 5.6, "5 eV": 6.1}, "colour_CIELAB": {"L*": 54, "a*": 8, "b*": -4, "C*": 9}, "sunlight_absorbed_by_an_opaque_piece_percent": 61, "daylight_through_a_10_nm_film_percent": 65, "width_of_hyperbolic_range_eV": 0.0, "absorption_of_a_small_sphere_in_water_um2_per_um3": {"400 to 700 nm": 15, "700 to 1350 nm": 11}, "mean_interband_ε2_from_800_to_2500_nm": 18}, "ground_state": {"method": "r²SCAN", "program": "dft", "energy_above_hull_meV_per_atom": 67, "magnetic_order": "none"}, "notes_on_the_results": {"notes": ["The free electrons' plasma energy is 2.30 eV (3.4 along b, 1.7 at 19° from a and 1.3 at 34° from c). The plasmon is given for light polarised in the direction in which the crystal conducts best. That polarisation's ε₁ first rises through zero at 2.04 eV, but with an ε₂ of 4.1 that is too damped to count as a plasmon. With such a loss a zero counts only if its width is under a fifth of its energy, and this one's width is 0.77 eV. The lowest zero that is sharp, or has little loss, is the plasmon at 20.07 eV.", "Up to 8 eV, the mean ε₂ of the transitions between bands has local peaks of 7.8 at 3.7 eV and 7.5 at 6.8 eV. For light polarised in the direction in which the crystal conducts best, the ε₂ of the transitions between bands is already over 1 at 0.3 eV, the lowest energy that is looked at, so no onset is given. A clear window, in which it stays under 1 just above the plasmon, is looked for only where the plasmon lies under 5 eV.", "At 633 nm, by axis, ε is −1.2 + 4.0i along b, 1.2 + 3.9i at 3° from a and 5.0 + 4.5i nearly perpendicular to the ab plane. Depending on the polarisation, the reflectance runs from 21 to 36%, a contrast of 14 points by the unrounded values.", "Between 0.5 and 5 eV, a small sphere of it in water absorbs with its most prominent peak at 1.87 eV, where its cross-section for each volume is 28 μm² per μm³ and ε is −3.1 + 4.3i for the polarisation that absorbs most. The sphere's plasmon needs ε₁ near −3.5 and a small ε₂.", "From 0.3 eV, the lowest energy that is looked at, to 2.03 eV, ε₁ is negative for one polarisation and positive for another, and that is the widest of several such stretches. But to count as hyperbolic it has to be larger in size than ε₂ in both, and no such range is 0.05 eV wide. Within that stretch it comes nearest at 1.86 eV, where ε is −3.4 + 4.4i along b and 3.6 + 4.5i nearly perpendicular to the ab plane."]}, "run_times": {"this_property": ["r²SCAN single point with independent-particle optics (14 atoms, 192 k-points, 96-point k-mesh for the optics, 207 bands, k·p interpolation between the k-points): 31 s on 16 vCPUs (AMD EPYC)."]}}